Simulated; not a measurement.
{"formula": "BaMg2Sb2", "space_group": "P-3m1", "property": "point defect", "of": {"defect": "Ba on Mg's site"}, "method": {"name": "r²SCAN+rVV10 supercell at one k-point, searched from several starting structures in PBEsol, corrected for its size, and set against HSE06's band edges", "program": "VASP 6.6.1, with our DFT code for the band edges and the permittivity, and pydefect 0.10.1 for the correction"}, "notes": ["Charges from +2 to −2 were calculated, in a supercell of 50 atoms whose images lie 11.6 Å apart. There, at one mean-value k-point, away from Γ, VASP relaxed 15 defect structures with PBEsol, and then, with r²SCAN+rVV10, the best at each charge that the defect held. A relaxation stops, often at its first step in the second functional, once it is predicted to gain under 4 meV more in the first or 8 meV in the second, and that gain is counted. One that runs out of steps may have up to 50 meV left. The size correction (after Kumagai and Oba) uses a static permittivity of 13.7 to 15.5 by axis.", "An electron that might trap itself beside it wasn't sought. Only the nearest neighbours are listed, so longer bonds may be left out.", "The remaining notes are on the crystal's structure and ground state.", "Without spin–orbit coupling, a narrow gap in r²SCAN+rVV10 of a compound of Sb, Te, Hg or Tl can be too wide as well as too narrow.", "With spin–orbit coupling a gap in r²SCAN+rVV10 is usually too narrow, so it needn't be nearer the real one than the gap without."], "caution": "The crystal's structure or ground state is in some doubt; see the notes after the results.", "structure": {"cell": {"a": 4.773, "c": 8.145}, "sites": [["Ba", "1a", 0, 0, 0], ["Mg", "2d", "1/3", "2/3", 0.3764], ["Sb", "2d", "1/3", "2/3", 0.7316]], "relaxed_in": "r²SCAN+rVV10", "starting_structure": "a measured one from the Crystallography Open Database"}, "values": {"host_band_gap_eV": 1.36, "stable_charges": [0], "transition_levels": [], "formation_energy_with_fermi_level_at_valence_band_top_eV": {"0": 1.62}, "formation_energy_with_fermi_level_in_mid_gap_eV": 1.62, "growth_for_these_energies": {"favours_the_defect": "most", "chemical_potentials_from_elements_at_0_K_eV": {"Ba": -1.03, "Mg": 0.0}, "in_equilibrium_with": ["solid Ba₂MgSb₂ (structure by analogy)"]}, "opposite_growth": {"chemical_potentials_from_elements_at_0_K_eV": {"Ba": -2.33, "Mg": 0.0}, "in_equilibrium_with": ["solid Mg₃Sb₂ from the Materials Project"], "adds_to_formation_energy_eV": 1.3}}, "ground_state": {"method": "r²SCAN+rVV10", "program": "our DFT code", "energy_above_hull_meV_per_atom": 0, "magnetic_order": "none"}, "notes_on_the_results": {"notes": ["Aligned by the mean electrostatic potential, HSE06's valence-band top lies 0.17 eV below r²SCAN+rVV10's, and its conduction-band bottom 0.09 eV above r²SCAN+rVV10's, whose gap is 1.10 eV with the supercell's settings. These values leave out spin–orbit coupling, which narrows the ground state's gap by 0.21 eV. Unless it is said below, a deep level stays put while those edges move, so its depth changes by that edge's shift.", "The defect is neutral at every Fermi level, with no level in the gap.", "At a charge of 0, it has 4 Sb at 3.20 Å and 3 Mg at 3.60 Å, where Mg had 4 Sb at 2.89 Å and 3 Mg at 3.41 Å.", "The remaining notes are on the crystal's structure and ground state.", "Learned potentials relaxed some other structures of this formula and put them higher, and DFT didn't calculate them, so one may still be lower."], "on_the_method": {"known_error": "This sort of defect wasn't checked systematically, but donors' levels deeper than 0.1 eV were 0.4 eV from measured ones on average, and anion vacancies' 0.6 eV; formation energies were 0.5 eV off for Schottky and Frenkel pairs, nearly all in halides, and a like calculation of neutral oxygen vacancies was 0.8 eV off."}}, "run_times": {"this_property": ["Our DFT code, r²SCAN single point, 2 runs (5 atoms): 6 s (75 k-points) and 9 s (288 k-points) on 4 vCPUs.", "Our DFT code, r²SCAN single point with band energies, 3 runs (5 atoms, 75 k-points): from 7 s (bands at 18 k-points) to 12 s (bands at 68 k-points) on 4 vCPUs (AMD EPYC), summing to 30 s.", "Our DFT code, HSE06 single point with band energies (5 atoms, 144 k-points, bands at 2 k-points): 50 s on 16 vCPUs (AMD EPYC).", "Our DFT code, r²SCAN single point with band energies (5 atoms, 144 k-points, bands at 4 k-points): 7 s on 4 vCPUs (AMD EPYC).", "Our DFT code, r²SCAN DFPT Γ-point phonons, permittivity and Born charges with their ground state (5 atoms, 144 k-points, 405-point k-mesh for the density and further k-points of its own for the field's response): 33 s on 16 vCPUs (AMD EPYC).", "pydefect, finite-size charge corrections, 12 runs: 2 to 3 s each on 4 vCPUs, summing to 27 s.", "Its runs, timed or not, include those on the perfect crystal, and any on an element, but not those behind its hull of competing phases."]}}